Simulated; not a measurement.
{"step": "Si–H → H in one of that atom's back bonds, in a cell of charge −1", "site": "a dangling bond on Si, backed by two Si and one O", "place": "1.2 Å into the Si from interface 1, Si(001) under SiO₂", "stack": "SiO₂ on Si(001)", "series": ["H that leaves one passivated site, to end in a back bond (at H133, a dangling bond on Si, backed by two Si and one O) in a stack of SiO₂ on Si(001), by the charge"], "model": "The clean cell has 258 atoms and is 12.2 × 12.2 Å in the plane. It repeats 18 Å of Si and 12 Å of amorphous SiO₂, with no vacuum. In the plane the Si has r²SCAN's lattice constant (a = 5.444 Å). The film is one small, fully bonded network of about 2.3 g/cm³, which stands in for the glass. The channel's atoms with one, two and three bonds to O number 2, 6 and 2 at interface 1, and 4, 5 and 2 at interface 2. The cell is one of 48 networks that were annealed by switching bonds under a model of springs, with six H atoms on chosen sorts of site. The learned potential PET-MAD relaxed the lowest, and r²SCAN chose among eight for a low energy, a clean gap, a small field in the channel and a usual density. The cell was aged until 47 anneals and pushes with PET-MAD proposed nothing that r²SCAN put 0.01 eV lower. r²SCAN then relaxed its atoms and its period. A real interface has many local structures, and this is only one.", "method": "Plane-wave PAW DFT in our DFT code, with waves that fade out about a cutoff of 510 eV and end at 561, the one k-point (¼, ¼, ¼) and 0.01 eV of Gaussian smearing. A model of springs sketched routes for this step, with its possible partners and the sides from which they meet. A learned potential followed those, and proposed 2 routes. The meta-GGA r²SCAN took a single point at each one's top, and relaxed the ends of each, with all atoms free in a fixed lattice. It ran a climbing-image nudged elastic band of five inner images on 2 of them, and the one with about the lowest top is given, with a preference for the named bonds and for low ends. The values in the screened hybrid HSE06 and the double range-separated hybrid HISS are single points on r²SCAN's structures. A charge's periodic images are removed by this study's own solution of Komsa and Pasquarello's model for layered dielectrics. A band edge is the bulk's in the same functional, lined up by the potential in its layer. Every functional's start, top and end were solved with a search for lower electronic states. This is one step at one site of one model, and another mechanism can be lower. The energies have no vibrations, tunnelling or temperature.", "known_errors": "Against 10 measured activation energies of H₂'s reaction with dangling bonds and of the H's loss, with zero-point terms, HSE06 was 0.35 eV off on average (16% of their size). That missed our marks, but beat predicting no change between like cases. The others' mean misses were: HISS 0.36 eV (17%), r²SCAN 0.39 eV (18%). At the Si and Ge of a channel, its barriers counted from H₂ in the gas were on average 0.33 eV too low (21%), and its energies to free an H atom 0.48 eV too high (18%). Some of the measured barriers count from H₂ dissolved in the oxide, which could move that first error by 0.1 eV (6%) either way. Those are all in Si, SiGe, SiC or SiO₂, and no other material's, passivant's or step's energy was checked. This stack's HSE06 barrier for holes from Si into amorphous SiO₂, as a mean over its interfaces, is 0.74 eV (17%) under the median of 4 laboratories' measurements. This stack's HSE06 barrier for electrons from the valence edge of Si into amorphous SiO₂, as a mean over its interfaces, is 0.49 eV (12%) under the median of 2 laboratories' measurements. In 162 cases drawn at random, a wider search from another seed found a top over 0.1 eV lower in r²SCAN for 11, by up to 1.05 eV (65% of its barrier). In 124 cases, VASP's r²SCAN barrier on the same structures differed by 0.01 eV on average (0.9%).", "notes": ["The hybrids' values are single points on r²SCAN's path.", "In HSE06, HISS and r²SCAN throughout the step a carrier stays in the stack's own bands, or on atoms further from the site, so the reacting atoms have another charge than the cell's, and the energies have no correction."], "conventions": "The reaction energy is the end's less the start's. Each is this route's own local minimum, with the reactants or the products side by side, and their lowest form can lie well under it. Atoms keep their numbers in the clean stack, but for added ones and the site's own H, which follow those, and z runs across the layers. Each near atom is given in one periodic image, so a bond may cross the cell's edge. An IAO charge is an atom's charge in our DFT code's intrinsic atomic orbitals. This thin cell's gap is wider than the bulk's, so it can hold a carrier on atoms that it would leave in a thick layer.", "bonds_in_r²SCAN": {"broken": ["Si112–Si128"], "formed": ["Si112–H259"]}, "barrier_eV": {"HSE06": 2.08, "HISS": 2.27, "r²SCAN": 1.99}, "reverse_barrier_eV": {"HSE06": 0.12, "HISS": 0.17, "r²SCAN": 0.09}, "reaction_energy_eV": {"HSE06": 1.96, "HISS": 2.11, "r²SCAN": 1.9}, "agreement_of_the_functionals": {"spread_of_the_barrier": "0.28 eV, or 13% of HSE06's barrier", "all_give_the_reaction_energy_one_sign": true}, "paths": {"r²SCAN": {"distance_along_it_angstrom": [0.0, 0.42, 0.92, 1.4, 1.86, 2.15, 2.42], "uncorrected_energy_eV": [0.0, 0.06, 0.44, 1.46, 1.99, 1.93, 1.9], "lengths_angstrom": {"Si112–Si128": [2.33, 2.31, 2.29, 2.47, 2.77, 2.95, 3.07], "Si112–H259": [3.21, 3.04, 2.63, 2.18, 1.85, 1.67, 1.6]}}}, "hydrogen's_vibrations_in_r²SCAN": {"moving_atoms_with_all_others_held": ["H259"], "harmonic_modes_per_cm": {"start": [646, 735, 2143], "top": ["186i", 736, 1835], "end": [584, 951, 1646]}, "zero_point_energy_to_add_eV": {"barrier": {"H": -0.059, "D": -0.042}, "reverse_barrier": {"H": -0.038, "D": -0.027}, "reaction_energy": {"H": -0.021, "D": -0.015}}}, "rates": {"about": "Estimates as (kT/h) exp(−barrier/kT), with any zero-point term above, and with no entropy or tunnelling. They are for atoms that already lie as at that end, so the supply of a reactant isn't in them. A barrier under 0.15 eV has none, nor has a path with no top between its ends, or an end that is held or that lies over a dip. The isotope ratio is from the harmonic partition functions of the modes above. An error of 0.1 eV is a factor of 18 at 125 °C, and of 6 at 400 °C.", "forward at 125 °C": {"log10_per_second": {"HSE06": -12.7, "HISS": -15.1, "r²SCAN": -11.5}, "spread_in_decades": 3.6, "rate_over_that_with_D_for_every_moving_H": 1.8}, "forward at 400 °C": {"log10_per_second": {"HSE06": -2.0, "HISS": -3.4, "r²SCAN": -1.3}, "spread_in_decades": 2.1, "rate_over_that_with_D_for_every_moving_H": 1.6}}, "electrons_in_HSE06": {"gap of Si, eV": 1.13, "start": {"iao_charges": {"H259": -0.1, "Si128": 0.68, "Si112": -0.16}, "hirshfeld_spins": {"Si54": 0.01, "Si42": 0.01, "Si56": 0.01, "Si57": 0.01}}, "top": {"iao_charges": {"H259": -0.05, "Si128": 0.48, "Si112": -0.03}, "hirshfeld_spins": {"Si128": 0.01, "Si54": 0.01, "Si65": 0.01, "Si75": 0.01}}, "end": {"iao_charges": {"H259": -0.11, "Si128": 0.48, "Si112": 0.08}, "hirshfeld_spins": {"Si112": 0.01, "Si58": 0.01, "Si75": 0.01, "Si79": 0.01}}}, "ends_in_r²SCAN": {"start": [{"atom": "H259", "bonds_angstrom": {"Si128": 1.488}}, {"atom": "Si128", "bonds_angstrom": {"H259": 1.488, "O181": 1.641, "Si112": 2.329, "Si117": 2.331}, "bond_angles_degrees": [104.5, 105.6, 108.6, 111.8, 112.6, 113.1]}, {"atom": "Si112", "bonds_angstrom": {"Si128": 2.329, "Si123": 2.335, "Si101": 2.339, "Si110": 2.342}, "bond_angles_degrees": [100.0, 106.0, 107.6, 110.5, 114.3, 117.4]}], "end": [{"atom": "H259", "bonds_angstrom": {"Si112": 1.604, "Si128": 1.675}, "bond_angles_degrees": [139.3]}, {"atom": "Si128", "bonds_angstrom": {"O181": 1.656, "H259": 1.675, "Si117": 2.418}, "bond_angles_degrees": [94.7, 98.1, 100.3]}, {"atom": "Si112", "bonds_angstrom": {"H259": 1.604, "Si110": 2.33, "Si101": 2.332, "Si123": 2.334}, "bond_angles_degrees": [92.4, 98.4, 101.5, 117.0, 120.5, 126.2]}]}, "near_atoms_in_r²SCAN_angstrom": {"start": {"H259": [-1.08, -0.15, 0.9], "Si128": [-0.84, -1.04, -0.27], "Si112": [0.96, -0.32, -1.57], "O181": [-0.38, -2.51, 0.29], "O256": [2.32, 0.47, 1.22], "Si123": [2.83, -0.2, -0.18], "Si110": [0.38, 1.6, -2.78], "Si117": [-2.75, -1.41, -1.55], "O216": [-1.87, 2.8, 1.44], "Si119": [-0.19, 3.41, -1.35], "O182": [3.38, -1.65, 0.35], "Si101": [1.56, -2.15, -2.9], "Si129": [-2.22, 3.25, -0.1], "Si130": [0.14, -4.01, -0.1], "O213": [-0.52, 0.57, 4.15], "Si99": [-1.43, 1.0, -4.17], "Si111": [2.11, -3.93, -1.43], "Si107": [-2.13, -3.28, -2.87], "O197": [0.24, -4.63, 1.41], "Si113": [4.65, 0.8, -1.36], "Si127": [-4.67, -1.55, -0.21], "O239": [-4.23, -2.32, 1.19], "O199": [-2.4, -1.33, 4.13], "Si100": [-0.28, -2.71, -4.22], "Si93": [2.24, 2.18, -4.1], "Si92": [3.39, -1.51, -4.22]}, "top, those over 0.1 Å from the start": {"H259": [0.0, 0.0, 0.0], "Si128": [-1.12, -1.06, 0.17]}, "end, those over 0.1 Å from the start": {"H259": [0.01, -0.16, -0.41], "Si128": [-1.17, -1.08, 0.34], "Si112": [1.05, -0.26, -1.63]}}, "other_routes_in_r²SCAN": ["Its top lies 0.03 eV over the given one's."], "run_times": ["r²SCAN relaxation in our DFT code (258 atoms): 66 s on 16 vCPUs (AMD EPYC).", "r²SCAN single point with a search for lower states in our DFT code, 4 runs (258 atoms): 119 to 160 s each on 16 vCPUs (AMD EPYC).", "sketches of the reaction's routes from a model of springs: 3 s on 2 vCPUs (AMD EPYC).", "searches for saddles and their ends with a learned potential, and not DFT (258 atoms): 19 s on one shared H100.", "r²SCAN single point in our DFT code, 2 runs (258 atoms): 74 to 88 s each on 16 vCPUs (AMD EPYC).", "r²SCAN relaxation of a reaction's end in our DFT code, 4 runs (258 atoms): 112 to 176 s each on 16 vCPUs (AMD EPYC).", "r²SCAN elastic band in our DFT code, 2 runs (258 atoms): 743 to 755 s each on 32 vCPUs (AMD EPYC).", "HSE06 single point with a search for lower states in our DFT code (258 atoms): 536 s on 32 vCPUs (AMD EPYC).", "HSE06 single point with a search for lower states in our DFT code, 3 runs (258 atoms): 36 to 40 s each on one H200.", "HISS single point with a search for lower states in our DFT code, 3 runs (258 atoms): 49 to 63 s each on one H200.", "HISS single point with a search for lower states in our DFT code (258 atoms): 51 s on one H100.", "r²SCAN displacements of hydrogen in our DFT code, 3 runs (258 atoms): 266 to 294 s each on 16 vCPUs (AMD EPYC)."]}